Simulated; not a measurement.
{"material": "amorphous Si₆₀B₄₀ oxynitride with 59% N", "family": "silicate glasses and oxynitrides", "design": {"base": "Si", "second": "B", "second_percent": 40, "third": null, "third_percent": 0, "fourth": null, "fourth_percent": 0, "nitrogen": 59}, "nominal_atomic_percent": {"B": 16.74, "N": 34.31, "O": 23.84, "Si": 25.11}, "method": "The learned potential PET-MAD-S 1.6 cooled 6 melts of about 102 atoms (starting temperature 3800 to 4100 K) at 100 to 110 K/ps, with its pressure corrected to DFT's, to 45% of their starting temperature, and then to 300 K in a few ps. r²SCAN+rVV10 then relaxed each glass's atoms and volume at 0 K. Springs kept the hot anions from pairing. So fast a quench leaves more disorder than a real glass has, and the composition may really crystallise or unmix. VASP then calculated the cells in r²SCAN+rVV10 at one k-point, without spin. A cell counts as relaxed if no force is over 0.15 eV/Å. A learned potential proposes how the ions follow a strain or a field, and directions in which it slides are pinned. That can leave one cell's modulus a fifth too high. The moduli are Voigt's averages, an upper bound. Neighbours are counted within 1.32 times the cation's usual distance to its three nearest anions, and their means are over the cations. The mean bond length averages each kind of bond's median. The formation energy is from the elements' crystals and molecules, whose runs had their own cutoff and k-meshes, with no correction. The electrons' responses are plain r²SCAN's. The spectrum is of independent electrons on a finer mesh, with the empty bands raised by HSE06's shift. Tauc's line is fitted where α is 30,000 to 200,000 per cm, and no gap is given where it ends well below the cells' lowest transitions. The index is at 633 nm, from ε∞ in a finite field, with that spectrum's dispersion.", "check_against_measurements": {"summary": "Against measurements on dense films and bulk glasses of oxides and oxynitrides, this method's mean error, and its root-mean-square error in a change, were: density 1% low and 5% (45 cases); Young's modulus 18% low and 21% (29 cases); index 1% high and 3% (34 cases); dielectric constant κ 3% low and 37% (76 cases); Tauc gap 13% low and 23% (31 cases, and 1 with no value). Over amorphous materials of all sorts, they were 1% high and 2% for 50 bond lengths, and 1% high and 13% for 53 coordination numbers. No formation energy or thermal conductivity was compared.", "properties": {"density": {"bar": "met", "least_change_taken_as_resolved": "12%"}, "Young's modulus": {"bar": "missed, with an error in a change of 21% (23% among films), against a bar of 11% and 64% for predicting no change", "least_change_taken_as_resolved": "26%"}, "refractive index": {"bar": "missed, with an error in a change of 4.1% among films, against a bar of 3.5% and 19% for predicting no change", "least_change_taken_as_resolved": "7%"}, "dielectric constant κ": {"bar": "missed, with an error in a change of 37% (45% among films), against a bar of 15% and 90% for predicting no change", "least_change_taken_as_resolved": "57%"}, "Tauc gap": {"bar": "missed, with an error in a change of 23%, against a bar of 9% and 39% for predicting no change", "least_change_taken_as_resolved": "26%"}, "mean bond length": {"bar": "missed, with an error in a change of 2.7% among films, against a bar of 2% and 22% for predicting no change", "least_change_taken_as_resolved": "4%"}, "mean coordination number": {"bar": "missed, with an error in a change of 13% (15% among films), against a bar of 10% and 69% for predicting no change", "least_change_taken_as_resolved": "17%"}}}, "caution": "Some of these results are doubtful; see the notes after them.", "density_g_per_cm3": {"mean": 2.499, "standard_error": 0.038, "cells": 6}, "youngs_modulus_gpa": {"mean": 143.442, "standard_error": 8.547, "cells": 6}, "refractive_index": {"mean": 1.775, "standard_error": 0.017, "cells": 4}, "static_dielectric_constant": {"mean": 5.732, "standard_error": 0.157, "cells": 4}, "tauc_gap_ev": {"mean": 4.686, "standard_error": 0.215, "cells": 4}, "mean_coordination": {"mean": 3.574, "standard_error": 0.014, "cells": 6}, "mean_bond_length_angstrom": {"mean": 1.61, "standard_error": 0.002, "cells": 6}, "formation_energy_ev_per_atom": {"mean": -1.645, "standard_error": 0.012, "cells": 6}, "reuss_lower_bound_on_youngs_modulus_gpa": 132.308, "neighbours": {"B": {"N": {"number": 2.216, "median_distance_angstrom": 1.46}, "O": {"number": 0.755, "median_distance_angstrom": 1.376}}, "N": {"B": {"number": 1.076, "median_distance_angstrom": 1.46}, "Si": {"number": 1.867, "median_distance_angstrom": 1.731}}, "O": {"B": {"number": 0.527, "median_distance_angstrom": 1.376}, "Si": {"number": 1.507, "median_distance_angstrom": 1.63}}, "Si": {"N": {"number": 2.545, "median_distance_angstrom": 1.731}, "O": {"number": 1.429, "median_distance_angstrom": 1.63}}}, "spectrum": {"note": "Near and below the gap it includes the defect states that so fast a quench leaves.", "photon_energy_ev": [3.7, 4.2, 4.7, 5.2, 5.7, 6.2, 6.7, 7.2, 7.7], "epsilon_2": [0.002, 0.012, 0.063, 0.16, 0.289, 0.558, 0.887, 1.343, 1.558]}, "notes_on_the_results": {"known_limit": "Over the 6 cells of amorphous Si₆₀B₄₀ oxynitride with 59% N, 8 of the 102 B atoms have only two neighbours. The learned potential's fast quench often leaves such atoms, so boron's coordination here, and the properties that depend on it, needn't be a real glass's.", "remarks": ["HSE06's highest filled and lowest empty levels at Γ, which may be a defect's, lie 3.47, 3.86, 4.29, 3.09 eV apart in the cells. It puts the six levels on each side of the gap 0.92 eV further apart, on average, than r²SCAN does.", "Tauc's line is fitted to the cells' mean r²SCAN spectrum of independent electrons, raised by that much, where α is 30,000 to 200,000 cm⁻¹. α first reaches 10,000 cm⁻¹ at 4.85 eV and 100,000 cm⁻¹ at 6.40 eV.", "The cells' own indices are 1.818, 1.789, 1.744, 1.750, and those cells' mean density is 2.508 g/cm³."]}, "run_times": ["melt and quench on the learned potential PET-MAD-S 1.6 (with VASP's single points, to correct its pressure), 6 runs (100 to 103 atoms): 3,240 to 15,683 s each on 4 vCPUs (AMD EPYC, Intel Xeon).", "r²SCAN+rVV10 relaxation in VASP, 6 runs (100 to 103 atoms): 229 to 402 s each on 16 vCPUs (AMD EPYC, Intel Xeon).", "r²SCAN response to a field in VASP, 4 runs (100 to 103 atoms): 749 to 1,369 s each on 16 vCPUs (AMD EPYC, Intel Xeon).", "r²SCAN+rVV10 force constants in VASP, 4 runs (100 to 103 atoms): 402 to 756 s each on 16 vCPUs (AMD EPYC, Intel Xeon).", "r²SCAN+rVV10 elastic constants in VASP, 6 runs (100 to 103 atoms): 501 to 923 s each on 16 vCPUs (AMD EPYC, Intel Xeon).", "HSE06 levels in VASP, 4 runs (100 to 103 atoms): 132 to 153 s each on 16 vCPUs (AMD EPYC, Intel Xeon).", "r²SCAN optical spectrum in VASP, 4 runs (100 to 103 atoms): 453 to 713 s each on 16 vCPUs (AMD EPYC).", "r²SCAN response to a field in VASP (again, by damped steps, as the Born charges had missed their sum rule) (103 atoms): 2,344 s on 16 vCPUs (AMD EPYC)."]}